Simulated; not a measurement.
{"formula": "Y2Cu2SnSi", "space_group": "P-6m2", "property": "electric field gradients and quadrupole couplings", "method": {"name": "r²SCAN", "program": "dft", "known_error": "In our tests on 74 crystals, 83 quadrupole couplings of various elements lay typically 10% from the measured ones, and within 25% four times in five, though small ones can be far off."}, "notes": ["The gradients are for atoms at rest. Vzz is the tensor's principal value of largest size. A coupling is the size of eQVzz/h, for the isotope's tabulated quadrupole moment Q (Stone, IAEA, INDC(NDS)-0833, 2021). A site's number counts its element's sites in the structure's order.", "Spin–orbit coupling is left out, which can move the gradients at and beside Sn. In our tests it moved some heavy elements' by next to nothing, and Bi's in Bi₂Se₃ by over half."], "caution": "Some of these results are doubtful; see the notes after them.", "structure": {"cell": {"a": 4.291, "c": 7.649}, "sites": [["Y", "2g", 0, 0, 0.2379], ["Cu", "1c", "1/3", "2/3", 0], ["Cu", "1f", "2/3", "1/3", 0.5], ["Sn", "1d", "1/3", "2/3", 0.5], ["Si", "1e", "2/3", "1/3", 0]], "relaxed_in": "r²SCAN", "starting_structure": "a calculated one from the Open Quantum Materials Database"}, "values": {"sites": {"Y": {"Vzz_1e21_V_per_m2": -1.17, "asymmetry": 0.0}, "Cu1": {"Vzz_1e21_V_per_m2": 5.28, "asymmetry": 0.0, "Vzz_axis": "along c", "isotope": "63Cu", "quadrupole_coupling_size_MHz": 28.1, "highest_NQR_line_MHz": 14.1}, "Cu2": {"Vzz_1e21_V_per_m2": 6.08, "asymmetry": 0.0, "Vzz_axis": "along c", "isotope": "63Cu", "quadrupole_coupling_size_MHz": 32.3, "highest_NQR_line_MHz": 16.2}, "Sn": {"Vzz_1e21_V_per_m2": 4.86, "asymmetry": 0.0}, "Si": {"Vzz_1e21_V_per_m2": -0.49, "asymmetry": 0.0}}}, "ground_state": {"method": "r²SCAN", "program": "dft", "energy_above_hull_meV_per_atom": 67, "magnetic_order": "none"}, "notes_on_the_results": {"notes": ["By Löwdin's projections, Cu1's d orbitals hold 9.71 electrons, and dxy + dx²−y² − (dxz + dyz)/2 − dz² is −0.07, with z along the axis of Vzz; Cu2's d orbitals hold 9.74 electrons, and dxy + dx²−y² − (dxz + dyz)/2 − dz² is −0.05, with z along the axis of Vzz. These counts move charge from anions to cations, so they compare only between sites with like neighbours, and to about 0.03 electron. A positive imbalance makes Vzz more positive, but uneven p orbitals, which aren't counted, often outweigh it.", "At Y, Sn and Si, a coarser mesh of k-points may change the gradient by up to a quarter, or by 0.04 × 10²¹ V/m² where it is small."]}, "run_times": {"this_property": ["r²SCAN single point with electric field gradients, 2 runs (6 atoms): 30 s (2,025 k-points) and 46 s (3,971 k-points) on 4 vCPUs (AMD EPYC).", "r²SCAN single point (6 atoms, 1,008 k-points): 17 s on 4 vCPUs (AMD EPYC).", "Together these used 6.2 vCPU-minutes."]}}